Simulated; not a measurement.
{"formula": "MgAgSn", "space_group": "I4/mmm", "property": "orbital make-up of the electronic states", "method": {"name": "r²SCAN, with Löwdin's projections of the states", "program": "our DFT code", "known_error": "In our tests on 61 crystals, our DFT code and VASP agreed within 0.05 eV on a centre and 1 point on a share nine times in ten, but another choice of orbitals often changes a share by 10 to 60% of itself, and typically moves a centre by 0.1 eV, or by 0.3 for an early metal's d and 0.7 for a metal's p."}, "notes": ["Our DFT code projects the states on free atoms' orbitals, made orthogonal by Löwdin's method, and our own script averages over energy, so counts and shares are approximate.", "A shell's centre is the mean energy of the middle 80% of its filled states, over all its element's atoms, and its marks are the means around their 10% and 90% points. Its count includes its share of the bonds, so a formally empty shell has one too.", "Energies are from the Fermi level, and states are counted down to −12 eV, or −17 for Sn 5s and Sn 5p. A shell may have gaps between its marks, so its centre is a mean and needn't be a level. Weight in a distant band can pull a mark far out, and the centre too.", "Densities of states are of both spins, and are converged to about 5%, except beside narrow peaks and in dips. Those at the Fermi level are averaged over about 0.1 eV, so beside a steep edge they take in its tail.", "These states are calculated without spin–orbit coupling, which would split Sn 5p."], "caution": "Some of these results are doubtful; see the notes after them.", "structure": {"cell": {"a": 3.281, "c": 24.167}, "sites": [["Mg", "4e", 0, 0, 0.1487], ["Ag", "4e", 0, 0, 0.284], ["Sn", "4e", 0, 0, 0.4375]], "relaxed_in": "r²SCAN", "starting_structure": "a calculated one from the Alexandria database"}, "values": {"filled_shells": {"Ag 4d": {"electrons_per_atom": 9.9, "centre_eV": -5.26, "lower_mark_eV": -6.3, "upper_mark_eV": -4.2}, "Sn 5s": {"electrons_per_atom": 1.7, "centre_eV": -7.04, "lower_mark_eV": -9.6, "upper_mark_eV": -2.2}, "Sn 5p": {"electrons_per_atom": 2.9, "centre_eV": -2.93, "lower_mark_eV": -7.3, "upper_mark_eV": -0.6}}, "states_at_the_fermi_level_per_eV_per_atom": 0.32, "mean_states_per_eV_per_atom_in_ranges_from_the_fermi_level": {"−1.5 to 0 eV": 0.34, "−0.3 to 0 eV": 0.34, "0 to 0.3 eV": 0.36, "0 to 1.5 eV": 0.34}, "shares_at_the_fermi_level_percent": {"Sn 5p": 44, "Sn 5s": 9, "Ag 4d": 3, "the rest": 45}, "states_at_the_fermi_level_per_eV_per_atom_of_its_element": {"Ag 4d": 0.026, "Sn 5s": 0.086, "Sn 5p": 0.42}}, "ground_state": {"method": "r²SCAN", "program": "our DFT code", "energy_above_hull_meV_per_atom": 81, "magnetic_order": "none"}, "notes_on_the_results": {"notes": ["Within 1.5 eV of the Fermi level the density of states, per eV and atom and averaged over about 0.1 eV, is highest (0.41) at +1.15 eV. Within 1.5 eV of the Fermi level it is lowest (0.26) at +0.65 eV.", "The rest of the states lies in shells that aren't named, such as most elements' outer s, or in no orbital, as between the atoms. At the Fermi level it is so large that the named shells are a poor description. Most metals' empty p shells aren't projected on, so their neighbours' counts and shares take in part of that weight.", "The remaining notes are on the crystal's structure and ground state.", "The crystal lies 81 meV per atom above another structure of this formula, one built by analogy with a form of MgAuSn, in space group F-43m."]}, "run_times": {"this_property": ["Our DFT code, r²SCAN single point with density of states (6 atoms, 11×11×11 k-mesh, 20×20×20 k-mesh for the density of states): 37 s on 16 vCPUs (Intel Xeon)."]}}